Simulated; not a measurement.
{"formula": "Cs2Mn2Cl7", "space_group": "Cmmm", "property": "plasma frequency and Fermi velocity", "method": {"name": "r²SCAN+U+rVV10 (U = 1.7 eV on Mn)", "program": "The DFT code and BoltzTraP2 26.3.1", "known_error": "In our tests on 28 metals, its plasma frequencies missed the measured ones by 13% in the median and were mostly too high, most of all in the magnets Fe and FeSn, at 1.7 and 2.6 times the measured."}, "notes": ["BoltzTraP2 interpolated the bands from 1040 irreducible k-points. The sums over the Fermi surface are at 300 K, without spin–orbit coupling. The plasma frequency is Drude's, unscreened. All electrons are taken to have one mean free path λ, which isn't calculated. Correlations that make electrons heavier are left out.", "These figures depend on the U, and this method can leave a real Mott insulator metallic.", "These are the figures of the magnetic order that is given, and can change much with that order.", "The remaining notes are on the crystal's structure and ground state.", "r²SCAN+U+rVV10 can choose the wrong magnetic order, or give one to a crystal that really has none."], "caution": "Some of these results are doubtful; see the notes after them.", "values": {"plasma_frequency_eV": 1.52, "rms_fermi_velocity_1e5_m_per_s": 6.1, "resistivity_times_mean_free_path_1e-16_ohm_m2": 130, "lowest_plasma_frequency_eV": 0.02, "highest_plasma_frequency_eV": 2.54, "resistivity_times_mean_free_path_along_best_axis_1e-16_ohm_m2": 46.7, "resistivity_times_mean_free_path_along_worst_axis_1e-16_ohm_m2": null}, "structure": {"cell": {"a": 9.172, "b": 15.201, "c": 4.755}, "sites": [["Cs", "4i", 0, 0.2998, 0], ["Mn", "4h", 0.2305, 0, 0.5], ["Cl", "2c", 0.5, 0, 0.5], ["Cl", "4g", 0.2025, 0, 0], ["Cl", "8q", 0.1989, 0.1503, 0.5]], "relaxed_in": "r²SCAN+U+rVV10 (U = 1.7 eV on Mn)", "starting_structure": "a calculated one from the Alexandria database"}, "ground_state": {"method": "r²SCAN+U+rVV10", "program": "dft", "energy_above_hull_meV_per_atom": 103, "magnetic_order": "antiferromagnetic"}, "notes_on_the_results": {"notes": ["The plasma frequency is 2.54 eV along c, 0.70 along b and 0.02 along a, with a root mean square of 1.52. On their own k-mesh, these sums have 0.072 states per eV and atom at the Fermi level.", "The resistivity times λ is 46.7 × 10⁻¹⁶ Ω m² along c, 605 along b and over 100000 along a, with a harmonic mean of 130. A product of over 999 isn't given as a value, since it is only rough, and the k-mesh's noise can make it far too low.", "A plasma frequency under 0.2 eV may be mostly the k-mesh's noise.", "Its free electrons move almost only along one direction. Such a metal often opens a gap by a Peierls distortion, which needs a larger cell or less symmetry than the relaxation allows.", "The remaining notes are on the crystal's structure and ground state.", "Another structure of this formula, one from Alexandria in space group C2/m, lies 55 meV per atom below the crystal.", "The crystal comes out as a metal with its U, which suits insulators: a U favours moments, and an order of charges or orbitals that would open a gap can be missed."]}, "run_times": {"this_property": ["r²SCAN+U+rVV10 single point with band energies, 11 runs (22 atoms, 144 k-points, spin-polarised): from 95 s (bands at 32 k-points) to 4.2 min (bands at 347 k-points) on 16 vCPUs (Intel Xeon), summing to 36 min.", "BoltzTraP2, band interpolation and Boltzmann transport, 5 runs (22 atoms, 4 bands): from 2 s (32 irreducible k-points) to 5 s (1,040 irreducible k-points) on 4 vCPUs (AMD EPYC), summing to 14 s.", "Together these used 9.7 vCPU-hours."]}}